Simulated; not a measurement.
{"reaction": "Al(tBu)Cl2 → AlCl2 + tBu", "what": "Loss of tBu from (tert-butyl)dichloroaluminium as a radical, in the gas", "ligands": {"tBu": "tert-butyl"}, "about": "Each species is calculated as one uncharged molecule in vacuum, in its lowest form found, whatever its form in a real solid, liquid or vapour. Molecules are chosen to fill series, and some have never been made.", "series": ["Loss of tBu from M(tBu)Cl2 as a radical, in the gas", "Loss of X from AlCl2X as a radical, in the gas", "Loss of tBu from Al(tBu)Z2 as a radical, in the gas"], "method": {"program": "The DFT code, in Gaussian basis sets, with all electrons and scalar relativity (X2C).", "structures": "Shapes, conformers and spins were searched with the learned potential OrbMol-v2. The lowest few of each spin were then relaxed in PBE0-D3(BJ), which also gave the harmonic vibrations. That used x2c-TZVPPall on C and H, and the energies' basis on other atoms.", "energies": "Single points on those structures, each with a search for lower electronic states, in x2c-TZVPPall (quadruple zeta from K on) with added diffuse functions, and with no counterpoise correction. Open shells are unrestricted, and so is a singlet where that lowers it. Each species has the spin that is lowest in ωB97M-V, which is the main method. ωB97M(2) is a double hybrid.", "CCSD(T)": "On restricted Hartree–Fock orbitals, in x2c-TZVPPall, plus MP2's change on going to x2c-QZVPPall with added diffuse functions. Hf to Hg instead have cc-pwCVTZ-PP and cc-pwCVQZ-PP, with core potentials. The valence is correlated, with any shells just under it, and the rest is frozen. It isn't extrapolated to a complete basis.", "thermal_terms": "An ideal gas at 1 bar, of rigid rotors with PBE0-D3(BJ)'s unscaled harmonic vibrations. The entropy of modes under about 100 cm⁻¹ is damped by Grimme's formula. Only one conformer counts, so entropies and free energies of floppy molecules are rough. All the methods share these terms, and the spin–orbit shift.", "charges_and_bond_orders": "Intrinsic charges and spin populations come from the DFT code's own form of intrinsic atomic orbitals, and bond orders are Wiberg–Mayer indices in similar orbitals.", "spin_orbit_coupling": "Only degenerate radicals' first-order lowering is counted, from their PBE0 orbitals, or for a free atom from the DFT code's built-in PBE atom."}, "check_against_measurements": "This reaction counts as unchecked, as the check had too few cases like it. On 36 measured main-group bond enthalpies (nearly all to H, halogens or alkyls, and none of them to Ga or In), ωB97M-V is off by a mean of 10 kJ/mol (3.1%), and passes the marks that were set beforehand.", "check_of_the_search": "Of 139 random reactions that were searched again, with 2.5 times the effort and other random starts, 0 of 263 species and 2 of 32 saddles came out over 4 kJ/mol lower. The largest fall in a barrier was 41 kJ/mol (13%). The reaction enthalpies moved by a mean of 0.1 kJ/mol (0.04%). That leaves out 1 whose repeat hadn't ended.", "products_less_reactants": {"enthalpy_at_298_K_kJ_per_mol": {"ωB97M-V": 301.8, "PBE0-D3(BJ)": 274.0, "r²SCAN-D4": 258.9, "ωB97M(2)": 301.0, "CCSD(T)": 298.5}, "agreement": "The 5 values agree on its sign. They span 43 kJ/mol, or 14% of ωB97M-V's.", "its_parts_kJ_per_mol": {"ωB97M-V electronic energy": 312.2, "spin–orbit shift": 0.0, "PBE0-D3(BJ) zero-point energy": -12.5, "heating to 298 K": 2.1}, "PBE0-D3(BJ)_entropy_at_298_K_J_per_mol_K": 175, "ωB97M-V_Gibbs_energy_at_1_bar_kJ_per_mol": {"298 K": 250, "500 K": 213, "700 K": 177}, "D3(BJ)_dispersion's_part_of_PBE0's_value_kJ_per_mol": 14.5}, "the_broken_bond_in_PBE0-D3(BJ)": {"ligand": "tBu", "distances_Å": {"Al–C": 1.959}, "bond_order": 0.77, "relaxed_force_constant_N_per_m": 215, "ligand's_intrinsic_charge_e": -0.3, "ligand's_Bader_charge_e": -0.68, "electronic_energy_to_part_the_unrelaxed_fragments_kJ_per_mol": 321, "their_relaxation_afterwards_kJ_per_mol": {"the rest": 0, "the ligand": -37}}, "ceilings_on_the_rate": {"method": "A rough ceiling, as no path was searched: the equilibrium constant, times the rate at which the two products would rejoin if every collision of hard spheres 5 Å across did so, and at most kT/h. A barrier to rejoining, a change of spin or the need to line up makes the real rate lower, perhaps by powers of ten. It's the forward rate alone, in the high-pressure limit, so a small molecule at a reactor's pressure can be far slower, and a surface far faster. The rates aren't checked against measurements, and an error of 10 kJ/mol changes one 8-fold at 300 °C. The methods share their entropies, whose error can be tenfold too, and isn't in the spread.", "200 °C": {"log10_of_the_rate_per_s": {"ωB97M-V": -14.3, "PBE0-D3(BJ)": -11.2, "r²SCAN-D4": -9.5, "ωB97M(2)": -14.2, "CCSD(T)": -13.9}, "spread_across_methods_in_powers_of_ten": 4.7, "in_ωB97M-V": {"set_by": "the products' parting", "ΔH_kJ_per_mol": 300, "log10_of_the_prefactor_of_exp(−ΔH/RT)_per_s": 18.9}}, "300 °C": {"log10_of_the_rate_per_s": {"ωB97M-V": -8.5, "PBE0-D3(BJ)": -5.9, "r²SCAN-D4": -4.5, "ωB97M(2)": -8.4, "CCSD(T)": -8.1}, "spread_across_methods_in_powers_of_ten": 3.9, "in_ωB97M-V": {"set_by": "the products' parting", "ΔH_kJ_per_mol": 299, "log10_of_the_prefactor_of_exp(−ΔH/RT)_per_s": 18.8}}, "400 °C": {"log10_of_the_rate_per_s": {"ωB97M-V": -4.4, "PBE0-D3(BJ)": -2.2, "r²SCAN-D4": -1.1, "ωB97M(2)": -4.3, "CCSD(T)": -4.1}, "spread_across_methods_in_powers_of_ten": 3.3, "in_ωB97M-V": {"set_by": "the products' parting", "ΔH_kJ_per_mol": 298, "log10_of_the_prefactor_of_exp(−ΔH/RT)_per_s": 18.7}}}, "species": [{"species": "Al(tBu)Cl2", "name": "(tert-butyl)dichloroaluminium", "formula": "C4H9AlCl2", "spin": "singlet", "starts_relaxed": {"by the learned potential": 24, "by DFT, until clearly higher": 1}, "in_PBE0-D3(BJ)": {"bonds_to_the_centre": [{"ligand": "tBu", "count": 1, "distances_Å": {"Al–C": 1.959}, "bond_order": 0.77, "relaxed_force_constant_N_per_m": 215, "ligand's_intrinsic_charge_e": -0.3}, {"ligand": "Cl", "count": 2, "distances_Å": {"Al–Cl": 2.093}, "bond_order": 0.96, "relaxed_force_constant_N_per_m": 253, "ligand's_intrinsic_charge_e": -0.36}], "angles_degrees": {"C–Al–Cl": [121, 123], "Cl–Al–Cl": [117]}, "centre's_charge_e": {"intrinsic": 1.02, "Bader": 2.32}, "dipole_moment_D": 2.21, "highest_filled_level_eV": -7.65, "orbital_gap_eV": 6.66, "zero_point_energy_kJ_per_mol": 325.5, "entropy_at_298_K_J_per_mol_K": 428, "strongest_harmonic_infrared_bands_[cm⁻¹,km/mol]": [[447, 40], [588, 176], [615, 69], [3008, 114], [3113, 39]], "atoms_Å": "Al 0.000 0.000 0.000; C -2.831 0.449 0.015; C -1.522 1.231 -0.086; C -1.402 2.166 1.123; C -1.498 2.051 -1.372; H -2.986 -0.209 -0.843; H -3.678 1.147 0.046; H -2.878 -0.163 0.919; H -0.491 2.771 1.091; H -2.250 2.862 1.137; H -1.415 1.621 2.071; H -1.603 1.425 -2.261; H -0.573 2.622 -1.480; H -2.330 2.766 -1.373; Cl 1.678 0.184 -1.238; Cl 0.046 -1.539 1.420"}}, {"species": "AlCl2", "name": "aluminium dichloride", "formula": "AlCl2", "spin": "doublet", "⟨S²⟩_in_ωB97M-V": 0.751, "starts_relaxed": {"by the learned potential": 8, "by DFT, until clearly higher": 3}, "in_PBE0-D3(BJ)": {"bonds_to_the_centre": [{"ligand": "Cl", "count": 2, "distances_Å": {"Al–Cl": 2.101}, "bond_order": 1.0, "relaxed_force_constant_N_per_m": 241, "ligand's_intrinsic_charge_e": -0.36}], "angles_degrees": {"Cl–Al–Cl": [119]}, "centre's_charge_e": {"intrinsic": 0.72, "Bader": 1.63}, "centre's_intrinsic_spin_population": 0.83, "dipole_moment_D": 1.49, "highest_filled_level_eV": -6.72, "orbital_gap_eV": 3.38, "zero_point_energy_kJ_per_mol": 7.0, "entropy_at_298_K_J_per_mol_K": 290, "strongest_harmonic_infrared_bands_[cm⁻¹,km/mol]": [[144, 7], [456, 46], [571, 169]], "atoms_Å": "Al 0.000 0.000 0.000; Cl 0.997 0.455 -1.792; Cl 0.917 -1.303 1.369"}}, {"species": "tBu", "name": "tert-butyl radical", "formula": "C4H9", "smiles": "C[C](C)C", "spin": "doublet", "⟨S²⟩_in_ωB97M-V": 0.754}], "run_times": ["search over shapes, conformers and spins, with the learned potential OrbMol-v2, 3 runs (3 to 16 atoms): 9 to 37 s each on 4 vCPUs (AMD EPYC).", "PBE0-D3(BJ) relaxations and vibrations, in the DFT code (16 atoms): 130 s on 8 vCPUs (AMD EPYC).", "single points in four functionals, with PBE0's charges and bond orders, in the DFT code (16 atoms): 84 s on 8 vCPUs (AMD EPYC).", "PBE0-D3(BJ) relaxations and vibrations, in the DFT code, 2 runs (3 to 13 atoms): 31 to 42 s each on 4 vCPUs (AMD EPYC).", "single points in four functionals, with PBE0's charges and bond orders, in the DFT code, 2 runs (3 to 13 atoms): 10 to 39 s each on 4 vCPUs (AMD EPYC).", "CCSD(T) in a triple-zeta basis, and MP2 in a quadruple-zeta one, in the DFT code (16 atoms): 207 s on 16 vCPUs (AMD EPYC).", "CCSD(T) in a triple-zeta basis, and MP2 in a quadruple-zeta one, in the DFT code (3 atoms): 8 s on 4 vCPUs (AMD EPYC).", "CCSD(T) in a triple-zeta basis, and MP2 in a quadruple-zeta one, in the DFT code (13 atoms): 83 s on 8 vCPUs (AMD EPYC).", "PBE0-D3(BJ) single points of the two unrelaxed fragments, in the DFT code (3 atoms): 7 s on 4 vCPUs (AMD EPYC)."]}